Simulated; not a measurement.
{"formula": "CaMnAmTiO6", "space_group": "Pc", "property": "orbital make-up of the electronic states", "method": {"name": "r²SCAN+U (U = 1.7 eV on Mn and 1.4 eV on Ti), with Löwdin's projections of the states", "program": "our DFT code", "known_error": "In our tests on eleven compounds of Cr to Ni, VASP's U, which acts on other orbitals than our DFT code's, gave the d states 1 to 9 points more of the valence edge, in one made the lowest empty state another band's, and moved the d states' centre up by up to 0.4 eV and the anion's p down by up to 0.6 in the five where those were compared, while another choice of orbitals often changes a share by 10 to 60% of itself."}, "notes": ["Our DFT code projects the states on free atoms' orbitals, made orthogonal by Löwdin's method, and our own script averages over energy, so counts and shares are approximate.", "A shell's centre is the mean energy of the middle 80% of its filled states, over all its element's atoms, and its marks are the means around their 10% and 90% points. Its count includes its share of the bonds, so a formally empty shell has one too.", "What a shell has below the lowest energy that is counted, as in the 2s bands of N, O and F, is left out, so its count can be short.", "Energies are from the valence-band top, and states are counted down to −12 eV. A shell may have gaps between its marks, so its centre is a mean and needn't be a level. Weight in a distant band can pull a mark far out, and the centre too.", "The U lowers the filled states of the shell that it acts on and raises the empty ones, so these figures depend on its size.", "In reality the 5f states of Am are much changed by spin–orbit coupling and by correlation, which are left out, so their figures are only a rough guide.", "The shares of the highest filled and the lowest empty state are means over any states that are degenerate with them. Those within 0.3 eV can differ, since a flatter band nearby can outweigh that state.", "The rest of the states lies in shells that aren't named, such as most elements' outer s, or in no orbital, as between the atoms. Most metals' empty p shells aren't projected on, so their neighbours' counts and shares take in part of that weight.", "The empty d shell of Ca is projected on for the shares, and not for the counts.", "The d shells of Ca and Am are wide enough to take in part of the neighbours' states, so their weight in the filled states can be too high.", "The remaining notes are on the crystal's structure and ground state.", "Nearly all the compounds of Am from which the hull is built are copies of like elements' compounds, so a missing competing phase is likelier than usual.", "A partly filled 5f shell has several states in r²SCAN, and a calculation can end in one that is up to 0.1 eV per atom above the lowest, with another gap and another ranking of the magnetic orders. In our tests against measurement, r²SCAN bound trivalent americium too weakly, by about 0.8 eV for each Am atom, and tetravalent by 0.4. So it can make americium divalent where it really isn't.", "The ground state's moments on americium are the spins alone, without the orbital moments that spin–orbit coupling brings. In trivalent americium, the usual kind, the orbital moment cancels the spin, so americium may really have no moment.", "r²SCAN puts the filled 5f levels of americium too high and the empty ones too low, so the real gap may be much wider than r²SCAN's, as it was by 1.5 to 2 eV in our tests of three dioxides.", "With spin–orbit coupling a gap in r²SCAN+U is usually too narrow, so it needn't be nearer the real one than the gap without.", "r²SCAN+U can choose the wrong magnetic order, or give one to a crystal that really has none."], "caution": "The crystal's structure or ground state is in some doubt; see the notes after the results.", "values": {"filled_shells": {"Mn 3d": {"electrons_per_atom": 4.9, "centre_eV": -4.63, "lower_mark_eV": -6.5, "upper_mark_eV": -1.7}, "Am 6d": {"electrons_per_atom": 1.2, "centre_eV": -4.75, "lower_mark_eV": -6.3, "upper_mark_eV": -2.7}, "Am 5f": {"electrons_per_atom": 6.2, "centre_eV": -0.81, "lower_mark_eV": -2.6, "upper_mark_eV": -0.3}, "Ti 3d": {"electrons_per_atom": 1.9, "centre_eV": -4.94, "lower_mark_eV": -6.3, "upper_mark_eV": -2.7}, "O 2p": {"electrons_per_atom": 5.0, "centre_eV": -4.08, "lower_mark_eV": -6.1, "upper_mark_eV": -2.4}}, "shares_within_0.3_eV_of_the_valence_band_top_percent": {"Am 5f": 86, "O 2p": 9, "Am 6d": 1, "Ti 3d": 1, "Mn 3d": 1, "the rest": 1}, "shares_within_0.3_eV_of_the_conduction_band_bottom_percent": {"Mn 3d": 51, "O 2p": 22, "Ti 3d": 18, "Am 5f": 1, "the rest": 7}, "shares_of_the_highest_filled_state_percent": {"Am 5f": 78, "O 2p": 15, "Am 6d": 2, "Ti 3d": 2, "Mn 3d": 1, "the rest": 1}, "shares_of_the_lowest_empty_state_percent": {"Mn 3d": 52, "Ti 3d": 23, "O 2p": 16, "the rest": 8}, "other_spins_edge_below_the_valence_band_top_eV": 0.4, "other_spins_edge_above_the_conduction_band_bottom_eV": 0.32, "top_and_bottom_have_opposite_spins": true}, "structure": {"cell": {"a": 5.443, "b": 5.619, "c": 9.247, "beta": 125.53}, "sites": [["Ca", "2a", 0, 0.1984, 0], ["Mn", "2a", 0.2581, 0.2478, 0.7504], ["Am", "2a", 0.5135, 0.3004, 0.5008], ["Ti", "2a", 0.7572, 0.2464, 0.2482], ["O", "2a", 0.0908, 0.2242, 0.505], ["O", "2a", 0.422, 0.2692, 0.9944], ["O", "2a", 0.5024, 0.0667, 0.2919], ["O", "2a", 0.5998, 0.4535, 0.7875], ["O", "2a", 0.9085, 0.0461, 0.7102], ["O", "2a", 1.0046, 0.4385, 0.2087]], "relaxed_in": "r²SCAN+U (U = 1.7 eV on Mn and 1.4 eV on Ti)", "starting_structure": "a guess, made by putting other elements into another crystal's structure, with its cell estimated from like compounds, by learned potentials and a fit to DFT's volumes"}, "ground_state": {"method": "r²SCAN+U", "program": "our DFT code", "energy_above_hull_meV_per_atom": 32, "magnetic_order": "ferrimagnetic", "kind_of_order_is_decided_in_this_method": false}, "notes_on_the_results": {"notes": ["The remaining notes are on the crystal's structure and ground state.", "The magnetic order is undecided, since the lowest states are too close to rank with confidence.", "The gap depends on the order: in r²SCAN+U and on the same k-points, another state, with opposed spins and no net moment, has a gap that is 0.35 eV wider.", "The electrons with a U may settle in several states, and this is the lowest that a search found in this cell."]}, "run_times": {"this_property": ["Our DFT code, r²SCAN+U single point with density of states, 2 runs (20 atoms, 120 k-points, 800-point k-mesh for the density of states, spin-polarised): 4.4 to 7.0 min each on 16 vCPUs (Intel Xeon).", "Of these, the runs added for the analysis of the shells (methods run: r²SCAN+U) used 70 vCPU-minutes.", "Of these, the runs added for the analysis of the band edges (methods run: r²SCAN+U) used 1.9 vCPU-hours.", "A calculation may also rest on runs that weren't added for it."]}}